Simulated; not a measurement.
{"formula": "Sc3Ag2Au", "space_group": "P4/mmm", "property": "Mössbauer parameters", "of": {"nucleus": "197Au"}, "method": {"name": "r²SCAN", "program": "dft", "known_error": "Those of linear gold(I) were 11 to 38% too small, and those of square-planar gold(III) up to 1.9 mm/s off, most of all where the measured one is near zero."}, "notes": ["Spin–orbit coupling is left out, which can move the gradients at and beside Au. In our tests it moved some heavy elements' by next to nothing, and Bi's in Bi₂Se₃ by over half.", "The line was fitted to shifts from −1.47 to +2.45 mm/s, so one outside that range may be further off."], "values": {"sites": {"Au": {"isomer_shift_mm_per_s": null, "quadrupole_splitting_mm_per_s": -0.68, "Vzz_1e21_V_per_m2": -6.38, "asymmetry": 0, "Vzz_axis": "along c"}}}, "structure": {"cell": {"a": 3.409, "c": 10.181}, "sites": [["Sc", "1a", 0, 0, 0], ["Sc", "2g", 0, 0, 0.3372], ["Ag", "2h", 0.5, 0.5, 0.1674], ["Au", "1d", 0.5, 0.5, 0.5]], "relaxed_in": "r²SCAN", "starting_structure": "a calculated one from the Alexandria database"}, "ground_state": {"method": "r²SCAN", "program": "dft", "energy_above_hull_meV_per_atom": 34, "magnetic_order": "none"}, "notes_on_the_results": {"notes": ["The parameters are for atoms at rest. Velocities are for the γ ray of 77.3 keV. The splitting has the sign of eQVzz, for the ground level's tabulated quadrupole moment Q of +547 mb (Stone, IAEA, INDC(NDS)-0833, 2021).", "At Au the isomer shift comes out as +5.93 mm/s.", "By Löwdin's projections in the DFT code, Au's d orbitals hold 9.59 electrons, and dxy + dx²−y² − (dxz + dyz)/2 − dz² is +0.01, with z along the axis of Vzz. These counts move charge from anions to cations, so they compare only between sites with like neighbours, and to about 0.03 electron. A positive imbalance makes Vzz more positive, but uneven p orbitals, which aren't counted, often outweigh it.", "The isomer shift is against a source in Pt, from the density at the nucleus by a straight line that is fitted to the measured shifts of 12 sites. It misses those by nearly a fifth of their range, so the shift isn't given as a value."]}, "run_times": {"this_property": ["r²SCAN single point with electric field gradients (6 atoms, 3,380 k-points): 85 s on 4 vCPUs (Intel Xeon).", "r²SCAN single point with electric field gradients on a coarser k-mesh as a check (6 atoms, 1,568 k-points): 15 s on 4 vCPUs (Intel Xeon).", "r²SCAN single point (6 atoms, 726 k-points): 14 s on 4 vCPUs (AMD EPYC).", "Together these used 7.6 vCPU-minutes."]}}